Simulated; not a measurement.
{"formula": "Ba(BF4)(PF6)", "space_group": "P-62m", "property": "spin–orbit splittings at the band edges", "method": {"name": "r²SCAN with spin–orbit coupling", "program": "dft", "known_error": "In our tests on 11 semiconductors with no atom heavier than tellurium, r²SCAN's split-off energies were typically 5% under the measured ones (in Carrier and Wei, arXiv:cond-mat/0403409), while its gaps are usually too narrow, and its spin splittings have had only one test against measurement (Sakano et al., arXiv:1205.3005)."}, "notes": ["The bands, and so the gap, were made self-consistent with spin–orbit coupling, with no atom moved.", "The remaining notes are on the crystal's structure and ground state.", "The gap of a halide in r²SCAN is typically 25 to 35% too narrow, by our tests."], "structure": {"cell": {"a": 10.409, "c": 6.173}, "sites": [["Ba", "1a", 0, 0, 0], ["Ba", "2d", "1/3", "2/3", 0.5], ["B", "3g", 0.2484, 0, 0.5], ["P", "3f", 0.562, 0, 0], ["F", "3f", 0.4095, 0, 0], ["F", "3f", 0.717, 0, 0], ["F", "6i", 0.1716, 0, 0.3148], ["F", "6k", 0.1263, 0.3899, 0.5], ["F", "12l", 0.1276, 0.6272, 0.186]], "relaxed_in": "r²SCAN", "starting_structure": "a calculated one from the Materials Project"}, "values": {"r²SCAN_gap_without_the_coupling_eV": 8.59, "r²SCAN_gap_with_the_coupling_eV": 8.58, "valence_top_at": "Γ", "conduction_bottom_at": "Γ", "valence_spin_splitting_meV": 0, "valence_spin_splitting_coefficient_α_eV_Å": "under 0.05", "conduction_spin_splitting_meV": 0, "conduction_spin_splitting_coefficient_α_eV_Å": "under 0.05"}, "ground_state": {"method": "r²SCAN", "program": "dft", "energy_above_hull_meV_per_atom": 0, "magnetic_order": "none"}, "notes_on_the_results": {"notes": ["Without the coupling, neither edge is a threefold level that lies clear of the other bands, so no split-off energy is given.", "Spins at the valence edge: the band's two branches lie within 1 meV of each other. Near Γ they have no splitting that is linear in k, or one with a coefficient under 0.05 eV Å.", "Spins at the conduction edge: the band's two branches lie within 1 meV of each other. Near Γ they have no splitting that is linear in k, or one with a coefficient under 0.05 eV Å."]}, "run_times": {"this_property": ["r²SCAN+SOC single point with band energies (39 atoms, 36 k-points, with a search for the band edges over many further k-points): 10 min on 16 vCPUs (AMD EPYC)."]}}